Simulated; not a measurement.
{"formula": "C28H18Br4CoF2N2O2", "space_group": "C2", "property": "refractive index and optical absorption", "method": {"name": "r²SCAN+rVV10 by independent particles, moved to HSE06's gap, without excitons, local fields, phonons or spin–orbit coupling", "program": "dft", "known_error": "We have no test on magnets, and in our tests on 54 other crystals with direct gaps over 1.2 eV, it missed the refractive index measured below the gap by 3% on average."}, "notes": ["In a magnet one shift for all transitions is crude, and those within an ion's own shell, which colour many such crystals, are missing.", "The onsets share the error of HSE06's gap. In our tests on 44 magnetic insulators of 3d metals, HSE06 missed the measured gap, mostly an edge of absorption, by 0.7 eV on average, and was usually too wide.", "Coordinates of k are in the reciprocal axes of the conventional cell.", "The remaining notes are on the crystal's structure and ground state.", "Without a U, the gap in r²SCAN+rVV10 of a compound with moments on an open d shell can be several times too narrow.", "r²SCAN+rVV10 can choose the wrong magnetic order, or give one to a crystal that really has none."], "caution": "Some of these results are doubtful; see the notes after them.", "structure": {"cell": {"a": 14.761, "b": 9.187, "c": 11.182, "beta": 122.08}, "sites": [["N", "4c", 0.0331, 0.0093, 0.8688], ["H", "4c", 0.0159, 0.0909, 0.3322], ["H", "4c", -0.0014, 0.3899, 0.6374], ["H", "4c", 0.0465, 0.2634, 0.1173], ["H", "4c", 0.0803, 0.9306, 0.3291], ["H", "4c", 0.0854, 0.649, 0.4916], ["H", "4c", 0.1424, 0.0905, 0.8266], ["H", "4c", 0.1818, 0.6364, 0.0192], ["H", "4c", 0.2008, 0.4022, 0.1444], ["H", "4c", 0.2392, 0.5057, 0.5212], ["Co", "2a", 0, 0.9142, 0], ["C", "4c", 0.051, 0.0369, 0.2784], ["C", "4c", 0.0752, 0.4213, 0.7287], ["C", "4c", 0.0815, 0.5229, 0.8259], ["C", "4c", 0.1271, 0.2362, 0.2018], ["C", "4c", 0.1301, 0.0372, 0.9042], ["C", "4c", 0.1433, 0.1232, 0.2942], ["C", "4c", 0.1687, 0.3624, 0.7504], ["C", "4c", 0.1664, 0.6714, 0.5774], ["C", "4c", 0.1785, 0.5603, 0.9428], ["C", "4c", 0.2128, 0.3151, 0.2165], ["C", "4c", 0.1854, 0.7797, 0.6738], ["C", "4c", 0.2261, 1.0003, 0.0349], ["C", "4c", 0.228, 0.9, 0.1341], ["C", "4c", 0.247, 0.0928, 0.4053], ["O", "4c", 0.1439, 0.8422, 0.1223], ["Br", "4c", 0.044, 0.6131, 0.2026], ["Br", "4c", 0.1641, 0.2287, 0.618], ["F", "4c", 0.1009, 0.8532, 0.6599]], "relaxed_in": "r²SCAN+rVV10", "starting_structure": "a measured one from the Crystallography Open Database"}, "values": {"refractive_index_at_long_wavelengths": 1.82, "electronic_permittivity": 3.32, "refractive_index_at_589_nm": 1.87, "refractive_index_at_589_nm_by_polarisation": {"along b": 1.75, "along c": 1.79, "perpendicular to the bc plane": 2.06}, "birefringence_at_long_wavelengths": 0.271, "birefringence_at_589_nm": 0.308, "abbe_number": 20, "onset_of_direct_absorption_at_1_per_μm_eV": 3.13, "onset_above_band_gap_eV": 0.15, "onset_of_direct_absorption_at_10_per_μm_eV": 4.12, "direct_absorption_at_589_nm_per_μm": 0, "efficiency_of_an_ideal_solar_cell_0.5_μm_thick_by_direct_absorption_percent": 1.1}, "ground_state": {"method": "r²SCAN+rVV10", "program": "dft", "energy_above_hull_meV_per_atom": 310, "magnetic_order": "ferromagnetic", "kind_of_order_is_decided_in_this_method": false}, "notes_on_the_results": {"notes": ["Every transition is moved up by 1.52 eV, which makes the least direct gap 3.12 eV, as in HSE06. The band gap in HSE06 is 2.98 eV, and without a phonon or the flip of a spin nothing is absorbed between the two.", "The transition across r²SCAN+rVV10's least direct gap, at the zone-boundary point k = (1, 0, −0.5), is weak: its Kane energy 2|p|²/m is 0.01 eV, as a mean over polarisations. The first transition at that point whose mean Kane energy is 1 eV or more lies 2.22 eV higher.", "Some polarisation reaches 1 per μm at 3.12 eV, but from 3.19 to 3.54 eV none does, and only at 3.65 eV do they all. The first polarisation lies nearly perpendicular to the ab plane and the last at 21° from a, 77° apart. In between, the strongest absorption falls back to 0.00 per μm, at 3.33 eV.", "Up to 10 eV, the mean ε₂, smoothed by 0.1 eV, has 5 peaks, of which the lowest in energy and the most prominent are 0.55 at 3.7 eV, 1.6 at 4.3 eV, 2.1 at 5.3 eV and 5.4 at 6.7 eV.", "Sunlight (AM1.5G) offers 2.0 mA/cm² above the band gap of 2.98 eV, of which a film 500 nm thick on a mirror, with no reflection at its front, absorbs 0.5 by direct transitions. With only the radiative loss of a perfect absorber with that gap, a film's efficiency would be 1.1%.", "A weaker band lies below the main absorption, and the onset at 1 per μm may be either's.", "The remaining notes are on the crystal's structure and ground state.", "Its volume ends 6% smaller than in the measured structure from which it began. The calculation leaves out thermal and zero-point expansion.", "The magnetic order is undecided, since the lowest states are too close to rank with confidence. The spins lie 8.7 Å or more apart and hardly couple, so they would be paramagnetic at all but the lowest temperatures."]}, "run_times": {"this_property": ["HSE06 single point with band energies (57 atoms, 16 k-points, bands at 3 k-points, spin-polarised): 90 s on 32 vCPUs (Intel Xeon).", "r²SCAN+rVV10 single point with independent-particle optics (57 atoms, 60 k-points, 260 bands, k·p interpolation between the k-points, spin-polarised): 1.7 min on 16 vCPUs (AMD EPYC).", "r²SCAN+rVV10 single point with independent-particle optics (57 atoms, 60 k-points, 1 k-point for the optics, 81 empty bands, spin-polarised): 93 s on 16 vCPUs (AMD EPYC).", "Together these used 99 vCPU-minutes."]}}